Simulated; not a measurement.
{"formula": "ScZrCo2Al", "space_group": "Imm2", "property": "plasma frequency and Fermi velocity", "method": {"name": "r²SCAN", "program": "The DFT code and BoltzTraP2 26.3.1", "known_error": "In our tests on 28 metals, its plasma frequencies missed the measured ones by 13% in the median and were mostly too high, most of all in the magnets Fe and FeSn, at 1.7 and 2.6 times the measured."}, "notes": ["BoltzTraP2 interpolated the bands from 913 irreducible k-points. The sums over the Fermi surface are at 300 K, without spin–orbit coupling, averaged over magnetic domains. The plasma frequency is Drude's, unscreened. All electrons are taken to have one mean free path λ, which isn't calculated. Correlations that make electrons heavier are left out.", "These are the figures of the magnetic order that is given, and can change much with that order.", "The remaining notes are on the crystal's structure and ground state.", "r²SCAN puts the magnetic metals Cr, Fe and Co too low in energy beside many of their compounds, so one that has been made can seem unstable, most of all where that element is among its competing phases.", "r²SCAN can give a metal moments that are too large, or that the real one lacks, and can choose the wrong order."], "caution": "The crystal's structure or ground state is in some doubt; see the notes after the results.", "values": {"plasma_frequency_eV": 3.03, "rms_fermi_velocity_1e5_m_per_s": 3.24, "resistivity_times_mean_free_path_1e-16_ohm_m2": 19.5, "lowest_plasma_frequency_eV": 1.83, "highest_plasma_frequency_eV": 4.16, "resistivity_times_mean_free_path_along_best_axis_1e-16_ohm_m2": 11.2, "resistivity_times_mean_free_path_along_worst_axis_1e-16_ohm_m2": 40.1}, "structure": {"cell": {"a": 4.129, "b": 5.146, "c": 7.513}, "sites": [["Sc", "2a", 0, 0, 0], ["Zr", "2a", 0, 0, 0.4185], ["Co", "4d", 0, 0.2831, 0.7079], ["Al", "2b", 0, 0.5, 0.2075]], "relaxed_in": "r²SCAN", "starting_structure": "a calculated one from the Open Quantum Materials Database"}, "ground_state": {"method": "r²SCAN", "program": "dft", "energy_above_hull_meV_per_atom": 70, "magnetic_order": "antiferromagnetic", "kind_of_order_is_decided_in_this_method": false}, "notes_on_the_results": {"notes": ["The plasma frequency is 4.16 eV along a, 2.61 along c and 1.83 along b, with a root mean square of 3.03. On their own k-mesh, these sums have 0.53 states per eV and atom at the Fermi level.", "The resistivity times λ is 11.2 × 10⁻¹⁶ Ω m² along a, 25.1 along c and 40.1 along b, with a harmonic mean of 19.5.", "The remaining notes are on the crystal's structure and ground state.", "The magnetic order is undecided, since the lowest states are too close to rank with confidence."]}, "run_times": {"this_property": ["r²SCAN single point with band energies, 6 runs (10 atoms, 576 k-points, spin-polarised): from 36 s (bands at 148 k-points) to 60 s (bands at 320 k-points) on 16 vCPUs (AMD EPYC), summing to 5.2 min.", "BoltzTraP2, band interpolation and Boltzmann transport, 3 runs (10 atoms, 12 bands): from 5 s (148 irreducible k-points) to 6 s (913 irreducible k-points) on 4 vCPUs (AMD EPYC), summing to 16 s.", "Together these used 84 vCPU-minutes."]}}